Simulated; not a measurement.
{"subject": "Diffusion of In along the coincidence interface of Cu(111) with Ta-terminated trigonal Ta2N(0001)", "series": ["Solutes and the host's own atoms diffusing along the coincidence interface of Cu(111) with Ta-terminated trigonal Ta2N(0001), in which the moving element changes", "Diffusion of In along interfaces of Cu (fcc), in which the liner or cap changes"], "method": "Plane-wave PAW r²SCAN, at a cutoff of 510 eV, with no spin–orbit coupling, zero-point energy, tunnelling or entropy. The periodic cell has 435 sites and one defect, 15.8 Å from its images. Its size is fixed, as are the atoms at its second interface, 14.7 Å away through the Cu and 9.8 Å on the other side. The perfect crystal's cell has 108 sites, and meshes that are about as dense. A learned potential proposed the defect's forms and the hops between them, some of several atoms at once, from 4.5 Å into the Cu, where heights are negative, to 1.0 Å beyond the interface. The guest wasn't tried on the sites of the Ta2N or inside that, where it may lie lower. An optimiser of ours then relaxed on r²SCAN's forces the forms that might be lowest, and the forms and saddles of the lowest routes, aiming at 0.03 eV/Å, on 2 k-points and with a Gaussian smearing of 0.25 eV. Those runs had no spin. It passed by those of the host's hops that the potential, corrected by the case's DFT results, put about 0.3 eV or more under their route's top. Hops in which atoms pass from site to site in a ring round the cell were left out. Each relaxed hop was traced from end to end, in steps that move no atom by more than about 1 Å, so a short one may have no points but its ends and its top. No frequencies were calculated. Each energy is a single point on 12 k-points, with a search for lower electronic states, extrapolated from a smearing of 0.15 eV. There the program solves a few k-points and interpolates to the rest, and the search's trials take a coarser mesh. The other methods are such single points on r²SCAN's deciding structures, on 12 k-points, scaled to their own volume of Cu: PBEsol (480 eV, lengths × 0.9964) and RPBE (480 eV, lengths × 1.0269). Lengths, charges and moments are r²SCAN's. A route is a chain of hops that carries In on without end, at least partly along the named direction, and its migration barrier is its highest point over that defect's lowest form. A guest and its vacancy or extra atom travel together, within about half the cell's width, so routes on which they part are left out. Each activation energy counts from the lowest state in its own cell, so where the interface binds the mover it can have a higher one than the crystal and still carry more. An activation energy adds the cost of forming that defect from the lowest state of In in the same cell, with the host's atoms taken from or given to the perfect crystal.", "known_errors": "In random cases without a gap, a second search, twice as hard and on another potential, changed the easiest direction's value by 0.03 eV on average (2% of the mean value), and by over 0.1 eV in 4 of 32, and the other direction's by 0.02 eV on average (1% of the mean value), and by over 0.1 eV in 3 of 32. In tests, mostly of metals' grain boundaries, a new search in a cell of about twice the area changed the easiest direction's value by 0.15 eV on average (8% of the mean value), and by over 0.1 eV in 7 of 12, and the other direction's by 0.13 eV on average (6% of the mean value), and by over 0.1 eV in 3 of 11. One ordered boundary or interface at 0 K isn't a real one, which is more disordered and has many routes.", "lab_check": "This sort missed its lab check, of activation energies along wires' interfaces. Differences between liners or caps were off by 0.39 eV, or 128% of their measured size. Real liners and caps are often amorphous, and ours are crystals.", "clean_interface": {"method": "r²SCAN", "surface_cells_of_wire_and_partner": [13, 9], "angle_between_their_shortest_lattice_vectors_deg": 13.9, "wire_strain_percent": 0, "partner_principal_strains_percent": [-1.2, -1.2], "wire_thickness_A": 14.7, "partner_thickness_A": 9.8, "wire_atoms_in_a_full_layer": 13, "wire_atoms_added_at_the_interface": 0, "wires_outer_layers": [{"atoms": 13, "spacing_from_the_partners_first_layer_A": 2.23}], "pairs_across_the_interface": {"Cu-N": {"shortest_A": 3.5}, "Cu-Ta": {"shortest_A": 2.48, "within_3.62_A": {"pairs_per_nm2": 51.4, "mean_A": 2.85}}}, "work_of_separation_J_m2": 3.96, "work_of_parting_one_layer_within_the_wire_J_m2": 2.92, "found_by": "learned potentials' searches over translations and the number of the wire's atoms, with the lowest forms relaxed in r²SCAN. The orientation and termination were chosen, and the interface was kept sharp."}, "doubts": ["This cell has three times the area of our usual one for this interface, in which a defect can join its own image, so other movers' values in that one aren't strictly comparable."], "in_the_perfect_crystal": [{"defect": "In on a site", "searched": {"PET-MAD": {"starts": 5, "forms": 1}, "r²SCAN": {"forms": 1}}, "forms": [{"form": "A", "In": {"neighbours_A": {"Cu": [2.61, 2.61, 2.61, 2.61, 2.62, 2.62, 2.62, 2.62, 2.62, 2.62, 2.62, 2.62]}, "next_atom_beyond_those_A": 3.58, "Voronoi_volume_A3": 12.7, "from_the_nearest_Cu_site_A": 0.0, "Bader_charge_e": 0.41}, "over_the_lowest_form_eV": {"r²SCAN": 0.0}}], "lowest_form_over_the_lowest_state_of_In_here_eV": {"r²SCAN": 0.0, "PBEsol": 0.0, "RPBE": 0.0}}, {"defect": "In in place of Cu, with one Cu vacancy", "searched": {"PET-MAD": {"starts": 20, "forms": 5, "paths": 9}, "r²SCAN": {"forms": 2, "paths": 2, "further_tops_looked_at": 1}}, "forms": [{"form": "A", "In": {"neighbours_A": {"Cu": [2.56, 2.56, 2.56, 2.56, 2.61, 2.61, 2.69, 2.69, 2.69, 2.69, 2.76]}, "next_atom_beyond_those_A": 3.38, "Voronoi_volume_A3": 14.1, "from_the_nearest_Cu_site_A": 0.22, "Bader_charge_e": 0.43}, "emptiest_Cu_site_before_it_was_emptied": {"neighbours_A": {"Cu": [2.53, 2.53, 2.53, 2.53, 2.53, 2.53, 2.53, 2.53, 2.53, 2.53, 2.53, 2.53]}, "next_atom_beyond_those_A": 3.58, "Voronoi_volume_A3": 11.4}, "nearest_atom_to_that_site_now_A": 2.31, "In_to_that_A": 2.31, "over_the_lowest_form_eV": {"r²SCAN": 0.0}}, {"form": "B", "In": {"neighbours_A": {"Cu": [2.61, 2.61, 2.61, 2.61, 2.61, 2.62, 2.62, 2.62, 2.62, 2.62, 2.62, 2.62]}, "next_atom_beyond_those_A": 3.56, "Voronoi_volume_A3": 12.7, "from_the_nearest_Cu_site_A": 0.02, "Bader_charge_e": 0.42}, "emptiest_Cu_site_before_it_was_emptied": {"neighbours_A": {"Cu": [2.53, 2.53, 2.53, 2.53, 2.53, 2.53, 2.53, 2.53, 2.53, 2.53, 2.53, 2.53]}, "next_atom_beyond_those_A": 3.58, "Voronoi_volume_A3": 11.4}, "nearest_atom_to_that_site_now_A": 2.43, "In_to_that_A": 4.36, "over_the_lowest_form_eV": {"r²SCAN": 0.29}}], "lowest_form_over_the_lowest_state_of_In_here_eV": {"r²SCAN": 0.86, "PBEsol": 0.96, "RPBE": 0.76}, "main_hops": [{"hop": 1, "between_forms": ["A", "A"], "atoms_that_move_A": [["In", 2.09]], "In_at_the_top": {"neighbours_A": {"Cu": [2.46, 2.46, 2.46, 2.46, 2.79, 2.79, 2.79, 2.79]}, "next_atom_beyond_those_A": 3.32, "Voronoi_volume_A3": 15.6, "Bader_charge_e": 0.5}, "top_over_its_two_ends_eV": {"r²SCAN": [0.43, 0.43]}, "top_over_the_lowest_form_eV": {"r²SCAN": 0.43}}, {"hop": 2, "between_forms": ["A", "B"], "atoms_that_move_A": [["Cu", 2.42]], "Cu_at_the_top": {"neighbours_A": {"Cu": [2.34, 2.34, 2.34, 2.35]}, "next_atom_beyond_those_A": 2.74, "Voronoi_volume_A3": 14.5, "Bader_charge_e": 0.07}, "top_over_its_two_ends_eV": {"r²SCAN": [0.83, 0.54]}, "top_over_the_lowest_form_eV": {"r²SCAN": 0.83}}], "lowest_route_in_any_direction": {"hops_in_a_repeat": 7, "repeat_A": 2.53, "highest_hop": 2, "migration_barrier_eV": {"r²SCAN": 0.83, "PBEsol": 0.84, "RPBE": 0.71}}}, {"defect": "In as an interstitial, or on a site beside an interstitial Cu atom", "not_calculated": "The learned potential put this defect's forms, and any routes that it found, over 1 eV above another's."}], "at_the_interface": [{"defect": "In on a site", "searched": {"PET-MAD": {"starts": 26, "forms": 10}, "r²SCAN": {"forms": 4}}, "forms": [{"form": "A", "In": {"height_A": -3.12, "neighbours_A": {"Cu": [2.62, 2.62, 2.62, 2.64, 2.65, 2.65, 2.65, 2.65, 2.65, 2.65, 2.66, 2.66]}, "next_atom_beyond_those_A": 3.51, "Voronoi_volume_A3": 13.1, "from_the_nearest_Cu_site_A": 0.02, "Bader_charge_e": 0.4}, "over_the_lowest_form_eV": {"r²SCAN": 0.0}}, {"form": "B", "In": {"height_A": -3.12, "neighbours_A": {"Cu": [2.55, 2.59, 2.61, 2.62, 2.63, 2.64, 2.65, 2.65, 2.67, 2.69, 2.71, 2.75, 3.14]}, "next_atom_beyond_those_A": 3.58, "Voronoi_volume_A3": 13.0, "from_the_nearest_Cu_site_A": 0.06, "Bader_charge_e": 0.4}, "over_the_lowest_form_eV": {"r²SCAN": 0.09}}], "lowest_form_over_the_lowest_state_of_In_here_eV": {"r²SCAN": 0.0, "PBEsol": 0.0, "RPBE": 0.0}}, {"defect": "In in place of Cu, with one Cu vacancy", "searched": {"PET-MAD": {"starts": 270, "forms": 214, "paths": 411}, "r²SCAN": {"forms": 31, "paths": 24, "further_tops_looked_at": 14}}, "forms": [{"form": "A", "In": {"height_A": -3.12, "neighbours_A": {"Cu": [2.62, 2.63, 2.63, 2.64, 2.64, 2.64, 2.65, 2.65, 2.65, 2.65, 2.66, 2.66]}, "next_atom_beyond_those_A": 3.48, "Voronoi_volume_A3": 13.0, "from_the_nearest_Cu_site_A": 0.02, "Bader_charge_e": 0.39}, "emptiest_Cu_site_before_it_was_emptied": {"height_A": -1.46, "neighbours_A": {"Cu": [2.38, 2.38, 2.38, 2.46, 2.46, 2.46, 2.48, 2.48, 2.48], "Ta": [2.48]}, "next_atom_beyond_those_A": 3.43, "Voronoi_volume_A3": 11.2}, "nearest_atom_to_that_site_now_A": 2.22, "In_to_that_A": 5.52, "over_the_lowest_form_eV": {"r²SCAN": 0.0}}, {"form": "B", "In": {"height_A": -3.03, "neighbours_A": {"Cu": [2.53, 2.54, 2.56, 2.62, 2.63, 2.64, 2.66, 2.67, 2.69, 2.7, 2.74, 3.04]}, "next_atom_beyond_those_A": 3.54, "Voronoi_volume_A3": 13.7, "from_the_nearest_Cu_site_A": 0.34, "Bader_charge_e": 0.42}, "emptiest_Cu_site_before_it_was_emptied": {"height_A": -1.46, "neighbours_A": {"Cu": [2.38, 2.38, 2.38, 2.46, 2.46, 2.46, 2.48, 2.48, 2.48], "Ta": [2.48]}, "next_atom_beyond_those_A": 3.43, "Voronoi_volume_A3": 11.2}, "nearest_atom_to_that_site_now_A": 2.06, "In_to_that_A": 2.06, "over_the_lowest_form_eV": {"r²SCAN": 0.03}}, {"form": "C", "In": {"height_A": -3.08, "neighbours_A": {"Cu": [2.56, 2.57, 2.6, 2.63, 2.64, 2.65, 2.65, 2.66, 2.66, 2.71, 2.73, 2.81, 3.06]}, "next_atom_beyond_those_A": 3.51, "Voronoi_volume_A3": 13.1, "from_the_nearest_Cu_site_A": 0.11, "Bader_charge_e": 0.41}, "emptiest_Cu_site_before_it_was_emptied": {"height_A": -1.46, "neighbours_A": {"Cu": [2.38, 2.38, 2.38, 2.46, 2.46, 2.46, 2.48, 2.48, 2.48], "Ta": [2.48]}, "next_atom_beyond_those_A": 3.43, "Voronoi_volume_A3": 11.2}, "nearest_atom_to_that_site_now_A": 2.13, "In_to_that_A": 4.05, "over_the_lowest_form_eV": {"r²SCAN": 0.04}}, {"form": "D", "In": {"height_A": -3.11, "neighbours_A": {"Cu": [2.51, 2.6, 2.6, 2.61, 2.65, 2.67, 2.69, 2.73, 2.73, 2.77, 2.77, 2.95]}, "next_atom_beyond_those_A": 3.47, "Voronoi_volume_A3": 14.4, "from_the_nearest_Cu_site_A": 0.23, "Bader_charge_e": 0.42}, "emptiest_Cu_site_before_it_was_emptied": {"height_A": -3.21, "neighbours_A": {"Cu": [2.47, 2.48, 2.48, 2.5, 2.52, 2.52, 2.53, 2.54, 2.54, 2.55, 2.6, 2.65]}, "next_atom_beyond_those_A": 3.54, "Voronoi_volume_A3": 11.4}, "nearest_atom_to_that_site_now_A": 2.29, "In_to_that_A": 2.29, "over_the_lowest_form_eV": {"r²SCAN": 0.63}}, {"form": "E", "In": {"height_A": -3.17, "neighbours_A": {"Cu": [2.54, 2.56, 2.57, 2.58, 2.64, 2.65, 2.66, 2.69, 2.69, 2.71, 2.76]}, "next_atom_beyond_those_A": 3.46, "Voronoi_volume_A3": 14.0, "from_the_nearest_Cu_site_A": 0.17, "Bader_charge_e": 0.41}, "emptiest_Cu_site_before_it_was_emptied": {"height_A": -3.33, "neighbours_A": {"Cu": [2.38, 2.44, 2.45, 2.46, 2.49, 2.52, 2.54, 2.55, 2.57, 2.57, 2.57, 2.71]}, "next_atom_beyond_those_A": 3.46, "Voronoi_volume_A3": 11.3}, "nearest_atom_to_that_site_now_A": 2.07, "In_to_that_A": 2.38, "over_the_lowest_form_eV": {"r²SCAN": 0.68}}, {"form": "F", "In": {"height_A": -3.17, "neighbours_A": {"Cu": [2.53, 2.55, 2.59, 2.6, 2.63, 2.64, 2.65, 2.65, 2.67, 2.73, 2.83]}, "next_atom_beyond_those_A": 3.37, "Voronoi_volume_A3": 14.3, "from_the_nearest_Cu_site_A": 0.24, "Bader_charge_e": 0.42}, "emptiest_Cu_site_before_it_was_emptied": {"height_A": -3.15, "neighbours_A": {"Cu": [2.44, 2.5, 2.51, 2.51, 2.53, 2.54, 2.57, 2.58, 2.58, 2.6, 2.6, 2.67]}, "next_atom_beyond_those_A": 3.21, "Voronoi_volume_A3": 11.7}, "nearest_atom_to_that_site_now_A": 2.27, "In_to_that_A": 2.27, "over_the_lowest_form_eV": {"r²SCAN": 0.9}}], "lowest_form_over_the_lowest_state_of_In_here_eV": {"r²SCAN": 0.22, "PBEsol": 0.33}, "main_hops": [{"hop": 1, "between_forms": ["F", "D"], "atoms_that_move_A": [["In", 2.05]], "In_at_the_top": {"height_A": -3.15, "neighbours_A": {"Cu": [2.44, 2.45, 2.5, 2.51, 2.62, 2.79, 2.85]}, "next_atom_beyond_those_A": 3.11, "Voronoi_volume_A3": 15.7, "Bader_charge_e": 0.49}, "top_over_its_two_ends_eV": {"r²SCAN": [0.3, 0.57]}, "top_over_the_lowest_form_eV": {"r²SCAN": 1.2}}, {"hop": 2, "between_forms": ["one that isn't listed", "one that isn't listed"], "atoms_that_move_A": [["Cu", 2.43], ["Cu", 2.19]], "Cu_at_the_top": {"height_A": -0.79, "neighbours_A": {"Cu": [2.37, 2.52, 2.91], "In": [2.47], "Ta": [2.55, 2.6, 2.79]}, "next_atom_beyond_those_A": 3.07, "Voronoi_volume_A3": 15.5, "Bader_charge_e": -0.44}, "top_over_the_lowest_form_eV": {"r²SCAN": 1.3}}, {"hop": 3, "between_forms": ["one that isn't listed", "one that isn't listed"], "atoms_that_move_A": [["Cu", 2.38], ["Cu", 2.2]], "Cu_at_the_top": {"height_A": -1.51, "neighbours_A": {"Cu": [2.3, 2.33, 2.35, 2.37, 2.44, 2.45, 2.47], "In": [2.54], "Ta": [2.55]}, "next_atom_beyond_those_A": 3.22, "Voronoi_volume_A3": 11.4, "Bader_charge_e": -0.29}, "top_over_the_lowest_form_eV": {"r²SCAN": 1.33}}, {"hop": 4, "between_forms": ["one that isn't listed", "one that isn't listed"], "atoms_that_move_A": [["Cu", 2.36]], "Cu_at_the_top": {"height_A": -2.42, "neighbours_A": {"Cu": [2.34, 2.4, 2.4, 2.47, 2.49, 2.79, 2.9, 2.96], "In": [2.63]}, "next_atom_beyond_those_A": 3.0, "Voronoi_volume_A3": 13.9, "Bader_charge_e": 0.03}, "top_over_the_lowest_form_eV": {"r²SCAN": 1.37}}, {"hop": 5, "between_forms": ["F", "E"], "atoms_that_move_A": [["Cu", 2.45]], "Cu_at_the_top": {"height_A": -3.17, "neighbours_A": {"Cu": [2.28, 2.43, 2.45, 2.61, 2.63, 2.7, 2.72], "In": [2.48]}, "next_atom_beyond_those_A": 3.19, "Voronoi_volume_A3": 14.6, "Bader_charge_e": 0.02}, "top_over_its_two_ends_eV": {"r²SCAN": [0.49, 0.72]}, "top_over_the_lowest_form_eV": {"r²SCAN": 1.39}}], "lowest_route_along_[-101]": {"hops_in_a_repeat": 32, "repeat_A": {"[-101]": 6.32, "[1-21]": 6.57}, "highest_hop": 5, "migration_barrier_eV": {"r²SCAN": 1.39, "PBEsol": 1.4, "RPBE": 1.08}}, "lowest_route_along_[1-21]": {"hops_in_a_repeat": 32, "repeat_A": {"[-101]": 6.32, "[1-21]": 6.57}, "highest_hop": 5, "migration_barrier_eV": {"r²SCAN": 1.39, "PBEsol": 1.4, "RPBE": 1.08}}}, {"defect": "In as an interstitial, or on a site beside an interstitial Cu atom", "not_calculated": "The learned potential put this defect's forms, and any routes that it found, over 1 eV above another's."}], "result": {"in the perfect crystal": {"carried_in_r²SCAN_by": "In in place of Cu, with one Cu vacancy", "activation_energy_eV": {"r²SCAN": 1.69, "PBEsol": 1.8, "RPBE": 1.47}}, "along [-101]": {"carried_in_r²SCAN_by": "In in place of Cu, with one Cu vacancy", "activation_energy_eV": {"r²SCAN": 1.61, "PBEsol": 1.73, "RPBE": 1.44}}, "along [1-21]": {"carried_in_r²SCAN_by": "In in place of Cu, with one Cu vacancy", "activation_energy_eV": {"r²SCAN": 1.61, "PBEsol": 1.73, "RPBE": 1.44}}, "segregation_energy_eV_negative_if_bound": {"r²SCAN": -0.27, "PBEsol": -0.29}, "easiest_top_over_the_lowest_state_in_the_perfect_crystal_eV": {"r²SCAN": 1.34, "PBEsol": 1.44, "RPBE": 1.07}, "easiest_direction_less_the_perfect_crystal_eV": {"r²SCAN": -0.08, "PBEsol": -0.07, "RPBE": -0.03}, "with_the_segregation_energy_counted": {"about": "That difference plus the segregation energy is the change in the activation energy of the flux of In, while it's dilute and in equilibrium with the perfect crystal. A strongly bound one soon fills its sites, and then gains less.", "easiest_direction_less_the_perfect_crystal_eV": {"r²SCAN": -0.35, "PBEsol": -0.36, "RPBE": -0.4}, "agreement": "The methods agree on the sign. In r²SCAN, PBEsol and RPBE that flux has a lower activation energy along the interface. They span 0.05 eV, or 13% of the largest."}, "log10_rates": {"about": "The common logarithm of (kT/h) exp(−E/kT), per second, with that activation energy as E. The prefactor is assumed, and entropies and correlation are left out, so it may be off by a few powers of ten.", "at_100_C": {"easiest direction": {"r²SCAN": -8.9, "PBEsol": -10.5, "RPBE": -6.6, "spread": 3.9}, "perfect crystal": {"r²SCAN": -9.9, "PBEsol": -11.4, "RPBE": -7.0, "spread": 4.4}}, "at_400_C": {"easiest direction": {"r²SCAN": 1.1, "PBEsol": 0.2, "RPBE": 2.4, "spread": 2.2}, "perfect crystal": {"r²SCAN": 0.5, "PBEsol": -0.3, "RPBE": 2.1, "spread": 2.4}}}}, "structures": {"of": "In in place of Cu, with one Cu vacancy, at the interface, relaxed in r²SCAN", "cell_A": [[11.3773, 10.9478, 0.0], [-15.1698, 4.3791, 0.0], [0.0, 0.0, 24.4581]], "interface_at_z_A": 12.23, "symbols": "N N N N N N N N N Ta Ta Ta Ta Ta Ta Ta Ta Ta N N N N N N N N N Ta Ta Ta Ta Ta Ta Ta Ta Ta N N N N N N N N N Ta Ta Ta Ta Ta Ta Ta Ta Ta Cu Cu Cu Cu Cu Cu Cu Cu Cu Cu Cu Cu Cu Cu Cu Cu Cu Cu Cu Cu Cu Cu Cu Cu Cu Cu Cu Cu Cu Cu Cu Cu Cu Cu Cu Cu Cu Cu Cu Ta Ta Ta Ta Ta Ta Ta Ta Ta N N N N N N N N N Ta Ta Ta Ta Ta Ta Ta Ta Ta Ta Ta Ta Ta Ta Ta Ta Ta Ta Ta Ta Ta Ta Ta Ta Ta Ta Ta N N N N N N N N N Ta Ta Ta Ta Ta Ta Ta Ta Ta Ta Ta Ta Ta Ta Ta Ta Ta Ta Ta Ta Ta Ta Ta Ta Ta Ta Ta N N N N N N N N N Ta Ta Ta Ta Ta Ta Ta Ta Ta Ta Ta Ta Ta Ta Ta Ta Ta Ta Cu Cu Cu Cu Cu Cu Cu Cu Cu Cu Cu Cu Cu Cu Cu Cu Cu Cu Cu Cu Cu Cu Cu Cu Cu Cu Cu Cu Cu Cu Cu Cu Cu Cu Cu Cu Cu Cu Cu Cu Cu Cu Cu Cu Cu Cu Cu Cu Cu Cu Cu Cu Cu Cu Cu Cu Cu Cu Cu Cu Cu Cu Cu Cu Cu Cu Cu Cu Cu Cu Cu Cu Cu Cu Cu Cu Cu Cu Cu Cu Cu Cu Cu Cu Cu Cu Cu Cu Cu Cu Cu Cu Cu Cu Cu Cu Cu Cu Cu Cu Cu Cu Cu Cu Cu Cu Cu Cu Cu Cu Cu Cu Cu Cu Cu Cu Cu Cu Cu Cu Cu Cu Cu Cu Cu Cu Cu Cu Cu Cu Cu Cu Cu Cu Cu Cu Cu Cu Cu Cu Cu Cu Cu Cu Cu Cu Cu Cu Cu Cu Cu Cu Cu Cu Cu Cu Cu Cu Cu Cu Cu Cu Cu Cu Cu Cu Cu Cu Cu Cu Cu Cu Cu Cu Cu Cu Cu Cu Cu Cu Cu Cu Cu Cu Cu Cu Cu Cu Cu Cu Cu Cu Cu Cu Cu Cu Cu Cu Cu Cu Cu Cu Cu Cu Cu Cu Cu Cu Cu Cu Cu Cu Cu Cu Cu Cu Cu Cu Cu Cu Cu Cu Cu Cu Cu Cu Cu Cu Cu Cu Cu Cu In", "lowest_form_A": [[1.26, 7.54, 19.55], [5.49, 3.16, 19.59], [-1.69, 6.8, 19.56], [3.37, 5.35, 19.55], [2.53, 2.43, 19.56], [-4.65, 6.08, 19.56], [0.41, 4.61, 19.55], [-0.44, 1.72, 19.59], [-2.54, 3.87, 19.59], [0.0, 6.32, 20.85], [4.21, 1.93, 20.85], [-2.97, 5.6, 20.85], [2.1, 4.14, 20.85], [1.27, 1.22, 20.85], [2.94, 7.04, 20.85], [-0.84, 3.46, 20.9], [7.21, 2.64, 20.9], [5.0, 4.84, 20.9], [-5.07, 14.11, 19.55], [-0.83, 9.73, 19.59], [-8.01, 13.37, 19.56], [-2.95, 11.92, 19.55], [-3.79, 9.0, 19.56], [-10.97, 12.65, 19.56], [-5.91, 11.18, 19.55], [-6.76, 8.29, 19.59], [-8.87, 10.44, 19.59], [-6.32, 12.89, 20.85], [-2.11, 8.5, 20.85], [-9.29, 12.17, 20.85], [-4.23, 10.71, 20.85], [-5.05, 7.79, 20.85], [-3.38, 13.61, 20.85], [-7.16, 10.03, 20.9], [0.88, 9.21, 20.9], [-1.32, 11.41, 20.9], [3.78, 16.3, 19.55], [8.02, 11.92, 19.59], [0.84, 15.56, 19.56], [5.9, 14.11, 19.55], [5.06, 11.19, 19.56], [-2.12, 14.84, 19.56], [2.94, 13.37, 19.55], [2.09, 10.48, 19.59], [-0.02, 12.63, 19.59], [2.53, 15.08, 20.85], [6.74, 10.69, 20.85], [-0.44, 14.36, 20.85], [4.62, 12.9, 20.85], [3.8, 9.98, 20.85], [5.47, 15.8, 20.85], [1.68, 12.22, 20.9], [9.73, 11.4, 20.9], [7.53, 13.6, 20.9], [5.65, 5.27, 23.28], [-4.49, 5.15, 23.07], [0.28, 0.52, 23.12], [-0.79, 2.68, 23.28], [-1.87, 5.09, 23.12], [-3.38, 7.3, 23.03], [1.64, 2.77, 23.07], [0.53, 4.94, 23.03], [-0.96, 7.4, 23.07], [4.1, 3.13, 23.12], [3.03, 5.29, 23.03], [1.48, 7.28, 23.03], [6.5, 2.99, 23.28], [-0.67, 11.84, 23.28], [-10.81, 11.72, 23.07], [-6.04, 7.09, 23.12], [-7.12, 9.25, 23.28], [-8.19, 11.66, 23.12], [-9.7, 13.86, 23.03], [-4.68, 9.33, 23.07], [-5.79, 11.51, 23.03], [-7.28, 13.97, 23.07], [-2.22, 9.7, 23.12], [-3.29, 11.86, 23.03], [-4.84, 13.85, 23.03], [0.18, 9.56, 23.28], [8.18, 14.03, 23.28], [-1.96, 13.91, 23.07], [2.81, 9.28, 23.12], [1.73, 11.44, 23.28], [0.66, 13.85, 23.12], [-0.85, 16.05, 23.03], [4.17, 11.52, 23.07], [3.06, 13.7, 23.03], [1.57, 16.16, 23.07], [6.62, 11.89, 23.12], [5.56, 14.05, 23.03], [4.01, 16.04, 23.03], [9.03, 11.75, 23.28], [5.92, 1.47, 13.33], [3.77, 3.65, 13.36], [-3.37, 7.29, 13.25], [1.69, 5.83, 13.43], [0.82, 2.92, 13.33], [2.53, 8.72, 13.36], [-1.23, 5.11, 13.35], [6.75, 4.37, 13.39], [4.64, 6.52, 13.36], [1.27, 7.54, 14.69], [5.47, 3.15, 14.65], [-1.69, 6.82, 14.63], [3.38, 5.34, 14.69], [2.53, 2.38, 14.6], [-4.62, 6.08, 14.63], [0.42, 4.61, 14.68], [-0.4, 1.68, 14.65], [-2.51, 3.9, 14.65], [-0.0, 6.32, 15.94], [4.21, 1.93, 15.91], [-2.95, 5.59, 15.92], [2.11, 4.12, 15.94], [1.27, 1.21, 15.91], [2.96, 7.05, 15.94], [-0.84, 3.4, 15.94], [7.17, 2.67, 15.94], [5.07, 4.86, 15.94], [5.89, 1.46, 18.29], [3.79, 3.64, 18.29], [-3.38, 7.3, 18.28], [1.68, 5.83, 18.28], [0.83, 2.91, 18.29], [8.85, 2.19, 18.29], [-1.27, 5.1, 18.29], [6.74, 4.38, 18.31], [4.64, 6.56, 18.29], [-0.39, 8.04, 13.36], [-2.55, 10.24, 13.34], [-9.69, 13.86, 13.26], [-4.63, 12.41, 13.4], [-5.5, 9.5, 13.36], [-3.79, 15.29, 13.34], [-7.55, 11.68, 13.34], [0.42, 10.95, 13.39], [-1.68, 13.11, 13.33], [-5.05, 14.11, 14.68], [-0.86, 9.73, 14.65], [-8.01, 13.38, 14.63], [-2.94, 11.92, 14.67], [-3.79, 8.98, 14.62], [-10.93, 12.65, 14.63], [-5.89, 11.18, 14.68], [-6.73, 8.25, 14.65], [-8.83, 10.47, 14.65], [-6.32, 12.89, 15.93], [-2.11, 8.51, 15.91], [-9.26, 12.16, 15.92], [-4.21, 10.7, 15.93], [-5.05, 7.78, 15.92], [-3.36, 13.62, 15.93], [-7.16, 9.97, 15.94], [0.84, 9.24, 15.94], [-1.26, 11.43, 15.93], [-0.43, 8.03, 18.29], [-2.53, 10.21, 18.29], [-9.7, 13.86, 18.28], [-4.64, 12.4, 18.28], [-5.49, 9.48, 18.28], [2.52, 8.76, 18.29], [-7.59, 11.67, 18.29], [0.42, 10.94, 18.31], [-1.68, 13.13, 18.29], [8.46, 10.23, 13.36], [6.29, 12.43, 13.35], [-0.84, 16.05, 13.12], [4.21, 14.59, 13.4], [3.34, 11.69, 13.36], [5.05, 17.47, 13.34], [1.29, 13.88, 13.35], [9.28, 13.13, 13.39], [7.17, 15.29, 13.36], [3.79, 16.3, 14.68], [7.99, 11.92, 14.65], [0.81, 15.58, 14.6], [5.91, 14.11, 14.68], [5.06, 11.17, 14.63], [-2.07, 14.86, 14.6], [2.95, 13.37, 14.68], [2.12, 10.44, 14.66], [0.0, 12.66, 14.64], [2.52, 15.08, 15.93], [6.74, 10.7, 15.92], [-0.42, 14.36, 15.9], [4.64, 12.88, 15.94], [3.8, 9.97, 15.92], [5.49, 15.81, 15.94], [1.68, 12.16, 15.94], [9.7, 11.43, 15.94], [7.59, 13.62, 15.94], [8.42, 10.22, 18.29], [6.32, 12.4, 18.29], [-0.85, 16.05, 18.28], [4.21, 14.59, 18.28], [3.36, 11.67, 18.29], [11.37, 10.95, 18.29], [1.25, 13.86, 18.29], [9.26, 13.13, 18.31], [7.16, 15.32, 18.29], [6.73, 4.37, 0.89], [-3.35, 4.44, 0.81], [-4.64, 6.58, 0.72], [0.46, 2.13, 0.81], [-0.8, 4.33, 0.76], [-2.13, 6.56, 0.72], [2.96, 2.18, 0.72], [1.74, 4.36, 0.68], [0.38, 6.53, 0.68], [5.41, 2.17, 0.82], [4.23, 4.43, 0.76], [2.93, 6.62, 0.68], [7.94, 2.17, 0.76], [-0.82, 1.44, 2.86], [-2.1, 3.66, 2.86], [-3.38, 5.85, 2.83], [1.7, 1.45, 2.84], [0.44, 3.65, 2.82], [-0.85, 5.84, 2.79], [4.2, 1.44, 2.85], [2.95, 3.64, 2.8], [1.68, 5.84, 2.76], [0.41, 8.01, 2.81], [5.45, 3.63, 2.86], [4.2, 5.85, 2.81], [2.94, 8.03, 2.79], [-2.1, 5.11, 4.89], [-3.38, 7.3, 4.88], [1.69, 2.9, 4.89], [0.42, 5.11, 4.86], [-0.85, 7.31, 4.86], [4.2, 2.91, 4.92], [2.94, 5.11, 4.86], [1.68, 7.3, 4.86], [6.73, 2.91, 4.91], [5.46, 5.1, 4.89], [-4.64, 5.1, 4.89], [0.43, 0.71, 4.91], [-0.83, 2.91, 4.9], [-0.82, 4.34, 6.96], [-2.12, 6.56, 6.91], [2.95, 2.17, 6.98], [1.69, 4.34, 6.92], [0.38, 6.58, 6.92], [5.47, 2.18, 6.99], [4.22, 4.39, 6.97], [2.98, 6.59, 6.92], [7.97, 2.18, 6.97], [6.73, 4.37, 6.96], [-3.36, 4.36, 6.94], [-4.67, 6.57, 6.92], [0.43, 2.15, 6.98], [0.44, 3.51, 9.12], [-0.96, 5.72, 9.02], [4.21, 1.4, 9.06], [3.09, 3.6, 9.05], [0.34, 8.08, 9.1], [5.54, 3.64, 9.05], [4.31, 5.88, 9.09], [2.92, 8.18, 9.02], [-0.87, 1.44, 9.04], [-2.15, 3.59, 9.03], [-3.45, 5.81, 8.9], [1.74, 1.43, 9.05], [0.53, 4.87, 11.28], [-0.95, 6.86, 11.14], [4.6, 2.65, 11.14], [3.08, 5.18, 11.27], [1.52, 7.31, 11.28], [6.98, 2.94, 11.17], [5.45, 4.98, 11.18], [-4.94, 5.4, 11.14], [0.46, 1.18, 11.13], [-1.0, 3.07, 11.17], [-2.54, 4.99, 11.11], [-3.36, 7.29, 10.77], [0.41, 10.95, 0.89], [-9.68, 11.01, 0.81], [-10.96, 13.15, 0.72], [-5.87, 8.7, 0.81], [-7.13, 10.9, 0.76], [-8.44, 13.13, 0.72], [-3.37, 8.75, 0.72], [-4.59, 10.93, 0.68], [-5.94, 13.09, 0.68], [-0.92, 8.74, 0.81], [-2.09, 11.01, 0.76], [-3.39, 13.19, 0.69], [1.61, 8.74, 0.76], [-7.16, 8.01, 2.86], [-8.44, 10.23, 2.85], [-9.7, 12.42, 2.82], [-4.63, 8.02, 2.83], [-5.9, 10.22, 2.82], [-7.17, 12.4, 2.79], [-2.13, 8.02, 2.82], [-3.38, 10.22, 2.8], [-4.64, 12.4, 2.77], [-5.9, 14.58, 2.82], [-0.86, 10.21, 2.86], [-2.12, 12.42, 2.83], [-3.37, 14.59, 2.81], [-8.42, 11.68, 4.88], [-9.68, 13.87, 4.88], [-4.65, 9.49, 4.88], [-5.9, 11.68, 4.88], [-7.15, 13.87, 4.88], [-2.12, 9.5, 4.88], [-3.38, 11.67, 4.89], [-4.63, 13.85, 4.89], [0.42, 9.49, 4.88], [-0.85, 11.68, 4.9], [-10.95, 11.68, 4.86], [-5.91, 7.29, 4.89], [-7.18, 9.49, 4.89], [-7.15, 10.93, 6.95], [-8.4, 13.13, 6.91], [-3.37, 8.78, 6.91], [-4.63, 10.95, 6.99], [-5.89, 13.12, 6.98], [-0.84, 8.79, 6.92], [-2.1, 10.98, 6.96], [-3.38, 13.13, 7.0], [1.66, 8.76, 6.96], [0.42, 10.96, 6.95], [-9.67, 10.93, 6.92], [-10.96, 13.15, 6.91], [-5.92, 8.76, 6.93], [-5.84, 10.19, 9.09], [-7.17, 12.31, 9.02], [-2.08, 8.01, 8.89], [-3.27, 10.27, 9.03], [-4.62, 12.4, 9.1], [-5.94, 14.56, 9.08], [-0.82, 10.25, 9.02], [-2.08, 12.49, 9.11], [-3.44, 14.64, 9.05], [-7.16, 8.06, 9.03], [-8.41, 10.19, 9.03], [-9.71, 12.39, 8.89], [-4.63, 8.08, 8.9], [-4.2, 9.6, 11.14], [-5.8, 11.56, 11.2], [-7.27, 13.5, 11.12], [-1.78, 9.16, 11.1], [-3.26, 11.88, 11.21], [-4.75, 13.89, 11.2], [0.61, 9.5, 11.18], [-0.92, 11.48, 11.17], [-11.22, 11.94, 11.13], [-5.76, 7.72, 11.11], [-7.22, 9.65, 11.18], [-8.8, 11.59, 11.09], [-9.7, 13.86, 10.77], [9.27, 13.13, 0.89], [-0.83, 13.2, 0.82], [-2.11, 15.34, 0.73], [2.99, 10.9, 0.81], [1.72, 13.09, 0.77], [0.4, 15.32, 0.73], [5.48, 10.94, 0.72], [4.26, 13.12, 0.68], [2.9, 15.28, 0.69], [7.94, 10.93, 0.81], [6.76, 13.19, 0.76], [5.46, 15.38, 0.68], [10.47, 10.93, 0.76], [1.69, 10.21, 2.85], [0.42, 12.42, 2.86], [-0.85, 14.61, 2.85], [4.23, 10.22, 2.83], [2.96, 12.41, 2.82], [1.68, 14.59, 2.82], [6.73, 10.2, 2.83], [5.48, 12.41, 2.8], [4.21, 14.59, 2.78], [2.94, 16.76, 2.83], [8.0, 12.4, 2.85], [6.73, 14.6, 2.82], [5.47, 16.78, 2.8], [0.43, 13.87, 4.92], [-0.84, 16.04, 4.93], [4.21, 11.68, 4.88], [2.96, 13.87, 4.9], [1.69, 16.05, 4.92], [6.75, 11.68, 4.88], [5.48, 13.86, 4.89], [4.22, 16.05, 4.9], [9.28, 11.67, 4.89], [8.01, 13.86, 4.89], [-2.11, 13.85, 4.91], [2.95, 9.48, 4.88], [1.69, 11.68, 4.89], [1.71, 13.12, 6.98], [0.44, 15.31, 6.99], [5.5, 10.97, 6.91], [4.23, 13.14, 6.99], [2.96, 15.32, 7.0], [8.03, 10.96, 6.93], [6.76, 13.16, 6.96], [5.48, 15.33, 7.0], [10.52, 10.92, 6.97], [9.29, 13.12, 6.96], [-0.83, 13.14, 6.98], [-2.11, 15.3, 6.98], [2.94, 10.96, 6.93], [3.0, 12.39, 9.09], [1.68, 14.51, 9.06], [6.79, 10.19, 8.9], [5.58, 12.44, 9.03], [4.22, 14.6, 9.1], [2.88, 16.76, 9.12], [8.03, 12.38, 9.03], [6.74, 14.65, 9.1], [5.38, 16.85, 9.04], [1.67, 10.28, 9.03], [0.41, 12.4, 9.05], [-0.86, 14.62, 9.05], [4.23, 10.3, 8.9], [4.57, 11.76, 11.12], [2.99, 13.75, 11.2], [1.39, 15.66, 11.16], [6.99, 11.38, 11.1], [5.53, 14.0, 11.2], [4.0, 16.04, 11.21], [9.39, 11.66, 11.17], [7.89, 13.7, 11.18], [-2.3, 14.33, 11.15], [3.06, 9.85, 11.1], [1.63, 11.8, 11.18], [0.01, 13.7, 11.14], [-1.59, 18.16, 11.16], [1.68, 5.84, 9.11]], "top_of_the_easiest_route_A": [[1.26, 7.54, 19.55], [5.49, 3.16, 19.59], [-1.69, 6.8, 19.56], [3.37, 5.35, 19.55], [2.53, 2.43, 19.56], [-4.65, 6.08, 19.56], [0.41, 4.61, 19.55], [-0.44, 1.72, 19.59], [-2.54, 3.87, 19.59], [0.0, 6.32, 20.85], [4.21, 1.93, 20.85], [-2.97, 5.6, 20.85], [2.1, 4.14, 20.85], [1.27, 1.22, 20.85], [2.94, 7.04, 20.85], [-0.84, 3.46, 20.9], [7.21, 2.64, 20.9], [5.0, 4.84, 20.9], [-5.07, 14.11, 19.55], [-0.83, 9.73, 19.59], [-8.01, 13.37, 19.56], [-2.95, 11.92, 19.55], [-3.79, 9.0, 19.56], [-10.97, 12.65, 19.56], [-5.91, 11.18, 19.55], [-6.76, 8.29, 19.59], [-8.87, 10.44, 19.59], [-6.32, 12.89, 20.85], [-2.11, 8.5, 20.85], [-9.29, 12.17, 20.85], [-4.23, 10.71, 20.85], [-5.05, 7.79, 20.85], [-3.38, 13.61, 20.85], [-7.16, 10.03, 20.9], [0.88, 9.21, 20.9], [-1.32, 11.41, 20.9], [3.78, 16.3, 19.55], [8.02, 11.92, 19.59], [0.84, 15.56, 19.56], [5.9, 14.11, 19.55], [5.06, 11.19, 19.56], [-2.12, 14.84, 19.56], [2.94, 13.37, 19.55], [2.09, 10.48, 19.59], [-0.02, 12.63, 19.59], [2.53, 15.08, 20.85], [6.74, 10.69, 20.85], [-0.44, 14.36, 20.85], [4.62, 12.9, 20.85], [3.8, 9.98, 20.85], [5.47, 15.8, 20.85], [1.68, 12.22, 20.9], [9.73, 11.4, 20.9], [7.53, 13.6, 20.9], [5.65, 5.27, 23.28], [-4.49, 5.15, 23.07], [0.28, 0.52, 23.12], [-0.79, 2.68, 23.28], [-1.87, 5.09, 23.12], [-3.38, 7.3, 23.03], [1.64, 2.77, 23.07], [0.53, 4.94, 23.03], [-0.96, 7.4, 23.07], [4.1, 3.13, 23.12], [3.03, 5.29, 23.03], [1.48, 7.28, 23.03], [6.5, 2.99, 23.28], [-0.67, 11.84, 23.28], [-10.81, 11.72, 23.07], [-6.04, 7.09, 23.12], [-7.12, 9.25, 23.28], [-8.19, 11.66, 23.12], [-9.7, 13.86, 23.03], [-4.68, 9.33, 23.07], [-5.79, 11.51, 23.03], [-7.28, 13.97, 23.07], [-2.22, 9.7, 23.12], [-3.29, 11.86, 23.03], [-4.84, 13.85, 23.03], [0.18, 9.56, 23.28], [8.18, 14.03, 23.28], [-1.96, 13.91, 23.07], [2.81, 9.28, 23.12], [1.73, 11.44, 23.28], [0.66, 13.85, 23.12], [-0.85, 16.05, 23.03], [4.17, 11.52, 23.07], [3.06, 13.7, 23.03], [1.57, 16.16, 23.07], [6.62, 11.89, 23.12], [5.56, 14.05, 23.03], [4.01, 16.04, 23.03], [9.03, 11.75, 23.28], [5.93, 1.47, 13.39], [3.76, 3.67, 13.37], [-3.38, 7.3, 13.26], [1.68, 5.83, 13.39], [0.82, 2.93, 13.35], [2.52, 8.72, 13.34], [-1.22, 5.11, 13.34], [6.74, 4.37, 13.41], [4.63, 6.54, 13.37], [1.26, 7.54, 14.68], [5.46, 3.16, 14.66], [-1.7, 6.82, 14.62], [3.37, 5.36, 14.69], [2.53, 2.39, 14.61], [-4.62, 6.08, 14.63], [0.42, 4.62, 14.68], [-0.41, 1.68, 14.64], [-2.51, 3.9, 14.65], [-0.0, 6.32, 15.93], [4.21, 1.94, 15.92], [-2.94, 5.59, 15.92], [2.11, 4.12, 15.93], [1.27, 1.21, 15.91], [2.96, 7.06, 15.94], [-0.84, 3.4, 15.93], [7.16, 2.67, 15.94], [5.06, 4.86, 15.94], [5.89, 1.46, 18.28], [3.79, 3.64, 18.29], [-3.38, 7.29, 18.28], [1.68, 5.84, 18.28], [0.83, 2.91, 18.28], [8.85, 2.19, 18.29], [-1.27, 5.1, 18.29], [6.74, 4.38, 18.31], [4.64, 6.57, 18.29], [-0.39, 8.04, 13.35], [-2.56, 10.24, 13.35], [-9.7, 13.87, 13.26], [-4.64, 12.4, 13.4], [-5.5, 9.5, 13.36], [-3.79, 15.29, 13.34], [-7.55, 11.68, 13.34], [0.42, 10.94, 13.38], [-1.69, 13.1, 13.34], [-5.06, 14.11, 14.68], [-0.86, 9.73, 14.65], [-8.02, 13.39, 14.63], [-2.95, 11.92, 14.68], [-3.79, 8.98, 14.63], [-10.94, 12.66, 14.64], [-5.9, 11.18, 14.68], [-6.73, 8.25, 14.66], [-8.84, 10.47, 14.66], [-6.32, 12.89, 15.93], [-2.11, 8.51, 15.92], [-9.26, 12.16, 15.92], [-4.21, 10.69, 15.94], [-5.05, 7.78, 15.92], [-3.36, 13.62, 15.93], [-7.16, 9.97, 15.94], [0.84, 9.24, 15.94], [-1.26, 11.43, 15.94], [-0.43, 8.03, 18.29], [-2.53, 10.21, 18.29], [-9.7, 13.86, 18.28], [-4.64, 12.4, 18.28], [-5.49, 9.48, 18.29], [2.52, 8.76, 18.29], [-7.6, 11.67, 18.29], [0.42, 10.94, 18.31], [-1.69, 13.13, 18.29], [8.46, 10.24, 13.36], [6.3, 12.43, 13.35], [-0.85, 16.04, 13.17], [4.21, 14.59, 13.39], [3.34, 11.68, 13.36], [5.05, 17.47, 13.34], [1.3, 13.84, 13.37], [9.27, 13.13, 13.39], [7.17, 15.29, 13.35], [3.8, 16.3, 14.69], [7.99, 11.92, 14.65], [0.81, 15.57, 14.61], [5.9, 14.11, 14.68], [5.06, 11.17, 14.64], [-2.08, 14.84, 14.61], [2.96, 13.37, 14.68], [2.11, 10.44, 14.66], [-0.0, 12.65, 14.65], [2.52, 15.08, 15.93], [6.74, 10.7, 15.92], [-0.42, 14.35, 15.91], [4.64, 12.89, 15.94], [3.8, 9.97, 15.92], [5.49, 15.81, 15.94], [1.68, 12.16, 15.94], [9.7, 11.43, 15.94], [7.59, 13.62, 15.94], [8.42, 10.22, 18.29], [6.32, 12.4, 18.29], [-0.85, 16.05, 18.28], [4.21, 14.59, 18.28], [3.36, 11.67, 18.29], [11.37, 10.95, 18.29], [1.25, 13.86, 18.29], [9.27, 13.13, 18.31], [7.16, 15.32, 18.29], [6.74, 4.38, 0.88], [-3.36, 4.44, 0.81], [-4.64, 6.58, 0.72], [0.47, 2.13, 0.81], [-0.8, 4.32, 0.76], [-2.12, 6.56, 0.72], [2.96, 2.18, 0.72], [1.74, 4.36, 0.68], [0.38, 6.53, 0.68], [5.41, 2.17, 0.81], [4.23, 4.44, 0.75], [2.93, 6.62, 0.68], [7.94, 2.17, 0.76], [-0.82, 1.45, 2.85], [-2.1, 3.66, 2.85], [-3.38, 5.85, 2.83], [1.71, 1.45, 2.84], [0.44, 3.65, 2.82], [-0.85, 5.83, 2.8], [4.21, 1.44, 2.83], [2.95, 3.65, 2.78], [1.68, 5.84, 2.76], [0.41, 8.01, 2.81], [5.46, 3.64, 2.83], [4.2, 5.85, 2.8], [2.94, 8.03, 2.8], [-2.1, 5.1, 4.88], [-3.38, 7.29, 4.89], [1.7, 2.92, 4.89], [0.42, 5.11, 4.88], [-0.84, 7.29, 4.88], [4.2, 2.93, 4.85], [2.93, 5.12, 4.85], [1.68, 7.29, 4.88], [6.76, 2.92, 4.85], [5.48, 5.11, 4.86], [-4.64, 5.09, 4.89], [0.44, 0.72, 4.89], [-0.83, 2.92, 4.89], [-0.83, 4.35, 6.96], [-2.11, 6.54, 6.91], [2.99, 2.2, 6.96], [1.68, 4.38, 6.96], [0.41, 6.56, 6.98], [5.49, 2.2, 6.84], [4.19, 4.42, 6.89], [2.94, 6.57, 6.98], [7.97, 2.2, 6.97], [6.8, 4.41, 6.87], [-3.37, 4.35, 6.93], [-4.67, 6.56, 6.93], [0.43, 2.19, 6.94], [0.46, 3.6, 9.09], [-0.86, 5.72, 9.02], [5.43, 1.17, 9.06], [2.95, 3.71, 9.0], [1.67, 5.84, 9.09], [0.38, 7.98, 9.08], [4.21, 5.96, 9.09], [2.89, 8.09, 9.03], [-0.84, 1.48, 9.04], [-2.13, 3.61, 9.03], [-3.42, 5.8, 8.91], [1.7, 1.49, 8.91], [2.19, 2.97, 11.16], [0.54, 4.93, 11.2], [-0.92, 6.88, 11.13], [4.65, 2.56, 11.24], [3.05, 5.25, 11.2], [1.56, 7.29, 11.2], [7.02, 2.91, 11.21], [5.41, 5.0, 11.26], [-4.9, 5.4, 11.12], [0.61, 1.16, 11.1], [-0.92, 3.05, 11.17], [-2.49, 4.99, 11.1], [-3.32, 7.28, 10.78], [0.42, 10.95, 0.89], [-9.68, 11.01, 0.8], [-10.96, 13.15, 0.72], [-5.86, 8.7, 0.8], [-7.12, 10.9, 0.75], [-8.44, 13.13, 0.72], [-3.36, 8.75, 0.72], [-4.58, 10.93, 0.68], [-5.94, 13.09, 0.68], [-0.92, 8.74, 0.81], [-2.09, 11.01, 0.76], [-3.38, 13.19, 0.68], [1.62, 8.74, 0.76], [-7.14, 8.02, 2.83], [-8.42, 10.23, 2.84], [-9.7, 12.42, 2.83], [-4.62, 8.02, 2.83], [-5.87, 10.23, 2.8], [-7.16, 12.4, 2.8], [-2.12, 8.01, 2.83], [-3.36, 10.22, 2.8], [-4.63, 12.41, 2.77], [-5.9, 14.58, 2.82], [-0.86, 10.21, 2.85], [-2.11, 12.42, 2.82], [-3.36, 14.6, 2.8], [-8.41, 11.68, 4.88], [-9.69, 13.86, 4.89], [-4.62, 9.5, 4.87], [-5.88, 11.69, 4.87], [-7.14, 13.86, 4.88], [-2.1, 9.49, 4.88], [-3.36, 11.68, 4.88], [-4.61, 13.86, 4.88], [0.43, 9.48, 4.88], [-0.84, 11.67, 4.88], [-10.96, 11.66, 4.88], [-5.9, 7.29, 4.88], [-7.14, 9.51, 4.85], [-7.11, 10.95, 6.94], [-8.39, 13.13, 6.91], [-3.35, 8.77, 6.91], [-4.6, 10.96, 6.98], [-5.87, 13.14, 6.97], [-0.82, 8.75, 6.92], [-2.08, 10.96, 6.96], [-3.35, 13.14, 6.98], [1.67, 8.74, 6.95], [0.43, 10.92, 6.94], [-9.68, 10.93, 6.92], [-10.96, 13.12, 6.91], [-5.88, 8.78, 6.92], [-5.79, 10.21, 9.08], [-7.13, 12.35, 9.01], [-2.05, 7.98, 8.9], [-3.26, 10.24, 9.03], [-4.61, 12.42, 9.09], [-5.91, 14.59, 9.08], [-0.81, 10.15, 9.02], [-2.1, 12.44, 9.09], [-3.42, 14.66, 9.03], [-7.05, 8.1, 9.02], [-8.36, 10.28, 9.01], [-9.69, 12.4, 8.89], [-4.59, 8.06, 8.91], [-4.2, 9.57, 11.15], [-5.79, 11.53, 11.2], [-7.23, 13.49, 11.13], [-1.78, 9.16, 11.12], [-3.27, 11.84, 11.21], [-4.74, 13.87, 11.19], [0.62, 9.47, 11.17], [-0.92, 11.48, 11.17], [-11.18, 11.98, 11.13], [-5.73, 7.69, 11.11], [-7.22, 9.62, 11.18], [-8.78, 11.58, 11.09], [-9.62, 13.86, 10.78], [9.27, 13.13, 0.88], [-0.82, 13.2, 0.81], [-2.11, 15.34, 0.72], [2.99, 10.9, 0.81], [1.72, 13.09, 0.77], [0.41, 15.31, 0.72], [5.49, 10.94, 0.72], [4.26, 13.12, 0.69], [2.91, 15.28, 0.69], [7.94, 10.93, 0.81], [6.76, 13.19, 0.76], [5.46, 15.37, 0.69], [10.47, 10.93, 0.76], [1.7, 10.21, 2.85], [0.43, 12.42, 2.86], [-0.84, 14.61, 2.84], [4.23, 10.21, 2.83], [2.97, 12.41, 2.83], [1.69, 14.59, 2.82], [6.73, 10.2, 2.83], [5.48, 12.4, 2.81], [4.22, 14.59, 2.79], [2.95, 16.76, 2.82], [8.0, 12.39, 2.85], [6.73, 14.6, 2.82], [5.47, 16.78, 2.81], [0.44, 13.87, 4.92], [-0.82, 16.05, 4.92], [4.22, 11.68, 4.89], [2.96, 13.87, 4.92], [1.7, 16.04, 4.89], [6.75, 11.68, 4.89], [5.48, 13.86, 4.9], [4.21, 16.05, 4.92], [9.29, 11.67, 4.88], [8.01, 13.86, 4.89], [-2.1, 13.86, 4.89], [2.95, 9.48, 4.88], [1.7, 11.68, 4.89], [1.71, 13.1, 6.99], [0.47, 15.33, 7.03], [5.5, 10.96, 6.92], [4.22, 13.14, 7.01], [2.93, 15.34, 7.08], [8.04, 10.96, 6.93], [6.76, 13.15, 6.97], [5.45, 15.32, 7.01], [10.54, 10.95, 6.96], [9.29, 13.13, 6.95], [-0.82, 13.11, 6.93], [-2.09, 15.32, 6.93], [2.95, 10.94, 6.94], [3.06, 12.27, 9.11], [1.67, 14.22, 9.17], [6.82, 10.2, 8.9], [5.59, 12.42, 9.04], [4.18, 14.58, 9.12], [8.06, 12.4, 9.03], [6.73, 14.65, 9.09], [5.35, 16.84, 9.04], [1.69, 10.21, 9.02], [0.36, 12.27, 9.03], [-0.87, 14.52, 8.91], [4.26, 10.21, 8.9], [4.68, 11.71, 11.16], [3.11, 13.62, 11.23], [1.64, 15.51, 11.28], [7.1, 11.39, 11.11], [5.58, 13.99, 11.2], [4.05, 16.02, 11.16], [9.5, 11.68, 11.18], [7.94, 13.72, 11.17], [-2.31, 14.24, 11.13], [3.08, 9.88, 11.09], [1.6, 11.79, 11.16], [0.01, 13.7, 11.12], [-0.58, 16.11, 10.59], [5.53, 3.65, 9.04]]}, "run_times": ["search for forms and paths on the learned potential PET-MAD, 8 runs (107 to 435 atoms): 3 to 5,518 s each on 8 vCPUs (AMD EPYC, Intel Xeon).", "search for forms and paths on the learned potential PET-MAD, 2 runs (434 to 436 atoms): 5,819 to 21,570 s each on 60 vCPUs (AMD EPYC).", "force constants on the learned potential PET-MAD, from which DFT's optimiser starts, 43 runs (434 to 435 atoms): 61 to 299 s each on 32 vCPUs (AMD EPYC, Intel Xeon).", "r²SCAN relaxations of forms, paths and saddles in the DFT code, 47 runs (434 to 435 atoms): 30 to 178 s each on one H100.", "search for forms and paths on the learned potential PET-MAD, 9 runs (434 to 435 atoms): 3 to 1,051 s each on 32 vCPUs (AMD EPYC, Intel Xeon).", "r²SCAN single point, with a search for lower electronic states, in the DFT code, 20 runs (107 to 435 atoms): 36 to 350 s each on one H100.", "PBEsol stresses of the perfect crystal, for its lattice, in the DFT code (1 atoms): 4 s on 16 vCPUs (AMD EPYC).", "PBEsol single point, with a search for lower electronic states, in the DFT code, 10 runs (107 to 435 atoms): 22 to 98 s each on one H100.", "RPBE stresses of the perfect crystal, for its lattice, in the DFT code (1 atoms): 5 s on 16 vCPUs (AMD EPYC).", "RPBE single point, with a search for lower electronic states, in the DFT code, 10 runs (107 to 435 atoms): 24 to 122 s each on one H100.", "r²SCAN relaxations of forms, paths and saddles in the DFT code, 5 runs (107 to 108 atoms): 177 to 550 s each on 8 vCPUs (AMD EPYC, AMD EPYC 9755, Intel Xeon)."]}